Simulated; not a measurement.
{"formula": "Lu3Au3Sb4", "space_group": "I-43d", "property": "elastic stiffness", "method": {"name": "r²SCAN, from the stresses under strains of about 1% with the atoms relaxed, at 0 K", "program": "dft", "known_error": "In our tests of r²SCAN on semiconductors and insulators without moments, the bulk modulus was typically 6% from the measured one (167 crystals), and the shear modulus 4%, mostly too high (57)."}, "notes": ["The constants are the independent ones, in Voigt's notation.", "The first three moduli are a polycrystal's, as Hill's means of Reuss's and Voigt's bounds, and they give the sound speeds and the Debye temperature. The hydrostatic bulk modulus is a single crystal's, in the limit of zero pressure. The minimum conductivity is Cahill's estimate of what vibrations alone would carry in the same solid fully disordered, at high temperature, and isn't the crystal's.", "An elastically stable crystal can still have unstable vibrations.", "The values leave out spin–orbit coupling."], "caution": "The crystal's structure or ground state is in some doubt; see the notes after the results.", "values": {"bulk_modulus_GPa": 90.1, "shear_modulus_GPa": 41.4, "young_modulus_GPa": 108, "poisson_ratio": 0.3, "elastically_stable": true, "elastic_constants_GPa": {"C11": 146, "C12": 62.1, "C44": 40.9}, "density_g_per_cm3": 11.3, "hydrostatic_bulk_modulus_GPa": 90.1, "bulk_modulus_bounds_GPa": [90.1, 90.1], "shear_modulus_bounds_GPa": [41.4, 41.4], "universal_anisotropy_index": 0.0, "bulk_over_shear_modulus": 2.18, "young_moduli_along_x_y_z_GPa": [109, 109, 109], "linear_compressibilities_along_x_y_z_per_TPa": [3.7, 3.7, 3.7], "longitudinal_sound_speed_km_per_s": 3.58, "transverse_sound_speed_km_per_s": 1.91, "mean_sound_speed_km_per_s": 2.13, "debye_temperature_K": 222, "minimum_lattice_thermal_conductivity_W_per_m_K": 0.5}, "structure": {"cell": {"a": 9.793}, "sites": [["Lu", "12a", 0.375, 0, 0.25], ["Au", "12b", 0.875, 0, 0.25], ["Sb", "16c", 0.0888, 0.0888, 0.0888]], "relaxed_in": "r²SCAN", "starting_structure": "a calculated one from the Materials Project"}, "ground_state": {"method": "r²SCAN", "program": "dft", "energy_above_hull_meV_per_atom": 0, "magnetic_order": "none"}, "notes_on_the_results": {"notes": ["The remaining notes are on the crystal's structure and ground state.", "Without spin–orbit coupling, a narrow gap in r²SCAN of a compound of Sb, Te, Hg or Tl can be too wide as well as too narrow."]}, "run_times": {"this_property": ["r²SCAN relaxation in a fixed cell for the elastic constants, 3 runs (20 atoms, 5×5×5 k-mesh): from 13 s (1 step) to 86 s (5 steps) on 16 vCPUs (AMD EPYC), summing to 2.8 min."]}}